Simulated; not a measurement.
{"formula": "WRh4Pt7", "space_group": "P-1", "property": "plasma frequency and Fermi velocity", "method": {"name": "r²SCAN", "program": "The DFT code and BoltzTraP2 26.3.1", "known_error": "In our tests on 28 metals, its plasma frequencies missed the measured ones by 13% in the median and were mostly too high, most of all in the magnets Fe and FeSn, at 1.7 and 2.6 times the measured."}, "notes": ["BoltzTraP2 interpolated the bands from 13985 irreducible k-points. The sums over the Fermi surface are at 300 K, without spin–orbit coupling. The plasma frequency is Drude's, unscreened. All electrons are taken to have one mean free path λ, which isn't calculated. Correlations that make electrons heavier are left out."], "structure": {"cell": {"a": 4.771, "b": 5.505, "c": 7.281, "alpha": 79.07, "beta": 70.94, "gamma": 90.04}, "sites": [["W", "1a", 0, 0, 0], ["Rh", "2i", 0.1687, 0.4136, 0.3383], ["Rh", "2i", 0.3319, 0.8338, 0.6725], ["Pt", "1c", 0, 0.5, 0], ["Pt", "2i", 0.1597, 0.9182, 0.3335], ["Pt", "2i", 0.3265, 0.3311, 0.672], ["Pt", "2i", 0.4992, 0.7527, 0]], "relaxed_in": "r²SCAN", "starting_structure": "a calculated one from the Alexandria database"}, "values": {"plasma_frequency_eV": 4.46, "rms_fermi_velocity_1e5_m_per_s": 3.07, "resistivity_times_mean_free_path_1e-16_ohm_m2": 8.36, "lowest_plasma_frequency_eV": 3.9, "highest_plasma_frequency_eV": 5.25, "resistivity_times_mean_free_path_along_best_axis_1e-16_ohm_m2": 6.46, "resistivity_times_mean_free_path_along_worst_axis_1e-16_ohm_m2": 10.0}, "ground_state": {"method": "r²SCAN", "program": "dft", "energy_above_hull_meV_per_atom": 54, "magnetic_order": "none"}, "notes_on_the_results": {"notes": ["The plasma frequency is 5.25 eV at 14° from b, 4.12 at 7° from the normal to the ab plane and 3.90 at 15° from a, with a root mean square of 4.46. On their own k-mesh, these sums have 1.19 states per eV and atom at the Fermi level.", "The resistivity times λ is 6.46 × 10⁻¹⁶ Ω m² at 18° from the normal to the ac plane, 9.56 at 11° from the normal to the ab plane and 10.0 at 20° from a, with a harmonic mean of 8.36."]}, "run_times": {"this_property": ["r²SCAN single point with band energies, 30 runs (12 atoms, 280 k-points): from 22 s (bands at 242 k-points) to 94 s (bands at 874 k-points) on 16 vCPUs, summing to 25 min.", "BoltzTraP2, band interpolation and Boltzmann transport, 3 runs (12 atoms, 12 bands): from 3 s (242 irreducible k-points) to 15 s (1,730 irreducible k-points) on 4 vCPUs (AMD EPYC), summing to 23 s.", "BoltzTraP2, band interpolation and Boltzmann transport, 2 runs (12 atoms, 12 bands): 73 s (4,786 irreducible k-points) and 11 min (13,985 irreducible k-points) on 32 vCPUs.", "Together these used 13 vCPU-hours."]}}